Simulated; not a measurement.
{"formula": "CuGa2AsSe2", "space_group": "I-4m2", "property": "point defect", "of": {"defect": "Dy on Cu's site"}, "method": {"name": "r²SCAN supercell at one k-point, searched from several starting structures in PBEsol, corrected for its size, and set against HSE06's band edges, with the 4f electrons of Dy held in the core, as many as Dy³⁺ has", "program": "VASP 6.6.1, with our DFT code for the band edges and the permittivity, and pydefect 0.10.1 for the correction", "known_error": "This sort of defect wasn't checked systematically, but donors' levels deeper than 0.1 eV were 0.4 eV from measured ones on average, and anion vacancies' 0.6 eV; any level at which the 4f shell of Dy gains or loses an electron is missing, and so is any charge that needs one; formation energies were 0.5 eV off for Schottky and Frenkel pairs, nearly all in halides, and a like calculation of neutral oxygen vacancies was 0.8 eV off."}, "notes": ["The remaining notes are on the crystal's structure and ground state.", "r²SCAN puts Cu's and Ag's filled d levels too high, so such a compound's gap is typically 0.6 to 1.1 eV too narrow, and can close."], "caution": "Some of these results are doubtful; see the notes after them.", "values": {"host_band_gap_eV": 0.89, "stable_charges": [2, 1, 0], "further_charges_may_be_stable": true, "transition_levels": [{"charges": "+2/+1", "above_valence_band_eV": 0.85, "below_conduction_band_eV": 0.03, "kind": "shallow donor"}, {"charges": "+1/0", "above_valence_band_eV": 0.88, "below_conduction_band_eV": 0.01, "kind": "shallow donor"}], "formation_energy_with_fermi_level_at_valence_band_top_eV": {"+2": 1.33, "+1": 2.18, "0": 3.05}, "formation_energy_with_fermi_level_in_mid_gap_eV": 2.21, "growth_for_these_energies": {"favours_the_defect": "most", "chemical_potentials_from_elements_at_0_K_eV": {"Dy": -4.13, "Cu": 0.0}, "in_equilibrium_with": ["the phases into which the crystal would decompose, in its place", "elemental Cu", "solid GaAs from the Materials Project", "solid Dy₂Se₃ (structure by analogy)", "solid GaSe from the Materials Project"]}}, "structure": {"cell": {"a": 3.963, "c": 16.921}, "sites": [["Cu", "2a", 0, 0, 0], ["Ga", "4e", 0, 0, 0.3337], ["As", "2c", 0, 0.5, 0.25], ["Se", "4f", 0, 0.5, 0.5803]], "relaxed_in": "r²SCAN", "starting_structure": "a calculated one, made by putting other elements into a structure from the Materials Project or the Crystallography Open Database and relaxing it with the learned potential PET-OMat"}, "ground_state": {"method": "r²SCAN", "program": "our DFT code", "energy_above_hull_meV_per_atom": 12, "magnetic_order": "none"}, "notes_on_the_results": {"notes": ["Charges from +2 to 0 were calculated, in a supercell of 54 atoms whose images lie 11.9 Å apart. There, at one mean-value k-point, away from Γ, VASP relaxed ten defect structures with PBEsol, and then, with r²SCAN, the best at each charge that the defect held. A relaxation stops, often at its first step in the second functional, once it is predicted to gain under 4 meV more in the first or 8 meV in the second, and that gain is counted. One that runs out of steps may have up to 50 meV left. The size correction (after Kumagai and Oba) uses a static permittivity of 11.2 to 12.2 by axis, from our DFT code's perturbation theory with r²SCAN. That functional gives this crystal a direct gap of only 0.19 eV, so the permittivity is a rough one, from a coarse k-mesh that avoids the points of high symmetry.", "Aligned by the mean electrostatic potential, HSE06's valence-band top lies 0.51 eV below r²SCAN's, and its conduction-band bottom 0.19 eV above r²SCAN's, whose gap is 0.19 eV with the supercell's settings. Unless it is said below, a deep level stays put while those edges move, so its depth changes by that edge's shift.", "The level (+2/+1) is shallow: no deeper state of its electron was found by a search that began in PBEsol, and a hydrogen-like model with a calculated band mass of 0.086 free-electron masses binds it by roughly 0.034 eV. The level (+1/0) is shallow: no deeper state of its electron was found by a search that began in PBEsol, and a hydrogen-like model with a calculated band mass of 0.086 free-electron masses binds it by under 0.01 eV.", "At a charge of +2, it has 4 Se at 2.66 to 2.72 Å, where Cu had 4 Se at 2.40 Å, and lies 0.3 Å off the site.", "At a charge of 0 it or the atoms near it can rearrange, but the best such structure that was found misses being stable by 0.48 eV where it comes nearest: it has 4 Se at 2.64 to 2.78 Å and 1 Ga at 2.91 Å, where Cu had 4 Se at 2.40 Å, and lies 0.4 Å off the site, and one Ga atom has moved 1.1 Å towards the defect's site.", "These energies put the crystal 12 meV per atom above its competing phases of other formulas, which is within the functional's error, so it is taken as level with them, which narrows the chemical potentials' range or fixes them.", "The 4f electrons of Dy are held in the core, so any band edge, level or trapping that they would bring is left out. No run was made at a negative charge, since the search stops where PBEsol shows no level of the defect's own for more electrons, so such a state isn't ruled out.", "With so narrow a gap in r²SCAN the bands are far from parabolic, so the band mass is rough, and so is a shallow level's depth. Only the nearest neighbours are listed, so longer bonds may be left out."]}, "run_times": {"this_property": ["Our DFT code, r²SCAN single point (6 atoms, 64 k-points): 6 s on 4 vCPUs (AMD EPYC).", "Our DFT code, HSE06 single point with band energies, 2 runs (6 atoms, 147 k-points): 45 s (bands at 1 k-point) and 72 s (bands at 3 k-points) on 16 vCPUs (AMD EPYC).", "Our DFT code, HSE06 single point (6 atoms, 147 k-points): 40 s on 16 vCPUs (AMD EPYC).", "Our DFT code, r²SCAN single point with band energies (6 atoms, 144 k-points, bands at 4 k-points): 8 s on 4 vCPUs (AMD EPYC).", "Our DFT code, r²SCAN DFPT permittivity and Born charges with their ground state (6 atoms, 64 k-points): 4.4 min on 4 vCPUs (AMD EPYC).", "Our DFT code, r²SCAN DFPT Γ-point phonons with their ground state (6 atoms, 64 k-points): 14 min on 4 vCPUs (AMD EPYC).", "pydefect, finite-size charge corrections, 12 runs: 2 to 3 s each on 4 vCPUs (Intel Xeon), summing to 27 s.", "Its runs, timed or not, include those on the perfect crystal, and any on an element, but not those behind its hull of competing phases."]}}